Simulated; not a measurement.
{"material": "amorphous In₆₁Ge₂₅Zr₁₄ oxide", "nominal_atomic_percent": {"Ge": 9.28, "In": 22.63, "O": 62.89, "Zr": 5.19}, "how_its_cells_were_made": "The learned potential PET-MAD-S 1.6 cooled 6 melts of about 97 atoms (starting temperature 3500 to 4100 K) at 77 to 89 K/ps, with its pressure corrected to DFT's, to 45% of their starting temperature, and then to 300 K in a few ps. VASP, in r²SCAN+rVV10 without spin, then relaxed each glass's atoms and volume at 0 K. Springs kept the hot anions from pairing. So fast a quench leaves more disorder than a real glass has, and the composition may really crystallise or unmix.", "cell": "Number 5 of 6. One cell's values scatter about the glass's.", "atoms_in_the_cell": {"Ge": 9, "In": 22, "O": 61, "Zr": 5}, "structure": {"method": "A learned potential's quench, last relaxed in r²SCAN+rVV10 by our DFT code.", "cubic_cell_side_angstrom": 10.68, "positions_angstrom": {"Ge": [[9.01, 9.88, 1.35], [8.4, 2.04, 5.26], [9.02, 0.9, 9.03], [2.23, 6.73, 5.0], [4.19, 8.79, 1.79], [4.75, 1.64, 4.9], [9.99, 3.34, 1.43], [3.96, 3.36, 0.37], [5.92, 5.77, 9.02]], "In": [[6.16, 0.36, 10.39], [0.91, 9.25, 3.29], [6.21, 6.24, 1.34], [3.28, 4.84, 7.06], [4.73, 8.62, 9.03], [0.0, 9.39, 7.06], [8.56, 4.06, 9.81], [2.79, 6.22, 0.02], [3.38, 4.2, 3.29], [1.18, 8.99, 10.41], [0.25, 4.47, 4.47], [6.86, 10.04, 3.53], [5.57, 7.14, 6.01], [0.86, 3.62, 8.97], [7.01, 10.02, 6.78], [8.22, 5.11, 6.87], [7.32, 4.84, 3.89], [8.24, 7.97, 9.43], [6.56, 2.41, 2.07], [3.0, 9.44, 5.98], [8.85, 7.62, 4.49], [0.46, 6.53, 7.7]], "O": [[1.54, 2.36, 7.33], [7.76, 2.92, 6.65], [3.33, 0.83, 5.58], [8.14, 5.78, 0.24], [9.68, 7.68, 6.41], [4.74, 4.94, 10.24], [4.9, 9.56, 0.33], [4.54, 3.35, 4.82], [9.1, 0.07, 7.5], [4.16, 3.13, 7.73], [9.9, 2.35, 9.29], [7.99, 0.36, 5.13], [4.78, 0.75, 8.73], [1.84, 7.72, 6.53], [0.34, 2.04, 1.68], [9.82, 4.91, 8.21], [7.77, 2.81, 3.79], [0.53, 10.19, 5.24], [7.05, 8.52, 5.28], [2.87, 8.0, 9.59], [0.12, 9.97, 1.43], [5.54, 2.43, 0.19], [7.34, 6.67, 8.04], [0.84, 7.03, 0.57], [7.7, 6.61, 2.85], [7.4, 0.23, 1.48], [6.8, 4.24, 8.64], [2.64, 2.71, 10.0], [4.21, 7.05, 1.51], [3.55, 2.23, 1.82], [2.94, 4.56, 1.27], [1.9, 0.28, 10.15], [6.04, 7.2, 10.12], [1.37, 5.3, 6.12], [7.38, 1.54, 9.12], [2.57, 9.45, 1.65], [9.13, 5.38, 5.02], [4.69, 6.28, 7.86], [5.54, 1.06, 3.45], [5.78, 4.42, 2.43], [1.93, 10.27, 7.6], [10.1, 2.43, 5.19], [6.79, 9.46, 8.8], [8.34, 2.93, 0.95], [2.62, 8.33, 4.21], [3.85, 6.06, 5.33], [9.87, 4.62, 2.63], [4.85, 8.96, 6.88], [10.54, 4.43, 0.14], [1.78, 0.54, 3.4], [10.44, 8.22, 8.91], [1.84, 5.72, 3.58], [1.99, 5.36, 8.78], [8.81, 9.5, 3.12], [5.82, 1.15, 6.26], [1.8, 3.08, 4.21], [6.5, 5.36, 5.7], [8.73, 8.19, 0.77], [10.46, 7.43, 3.16], [5.2, 8.92, 3.18], [9.13, 10.33, 10.22]], "Zr": [[2.81, 1.19, 8.5], [1.28, 1.47, 5.24], [9.83, 6.46, 1.46], [5.97, 2.41, 7.85], [2.01, 0.99, 1.48]]}}, "density": {"method": "The volume that VASP's r²SCAN+rVV10 gave after the learned potential's quench.", "known_error": "It was 4% from the measured density (root mean square) in 45 oxide glasses and dense films.", "g_per_cm3": 6.29}, "thermal_conductivity": {"method": "Calculated by the harmonic theory of Allen and Feldman, in r²SCAN+rVV10 without spin, by our plane-wave PAW DFT code. That relaxed the cell's atoms again at its volume, to 0.003 eV/Å, and found its force constants by perturbation theory, at 500 eV and Γ. They were interpolated to 4×4×4 wavevectors, with the long-ranged forces of the Born charges. A mode's diffusivity sums its couplings to the others by the heat flux, and we gave that sum's delta function a Gaussian's standard deviation of 1.1 meV, which is four spacings of the lower half of the modes. The modes have Bose–Einstein statistics, and the structure is frozen at every temperature. Anharmonicity, the long free paths of sound waves, any electrons' heat and a film's interfaces are left out.", "known_error": "It usually reads low, and it failed its check on films. For about 55 bulk oxide glasses at room temperature, it gave a median 0.8 of the measured value, and 0.65 to 1.1 for eight in ten. About a quarter of those were measured as diffusivities, which we multiplied by our own heat capacities. For 19 oxide and nitride films the median was 0.8 too, but that range was 0.5 to 1.6, and it predicted the changes between one laboratory's films no better than assuming none. In–Zn and In–Ga–Zn oxides read 0.45 to 0.75, and no oxide of Hf or Zr could be checked. Other temperatures are nearly unchecked, and the cold values can be much lower still, as Si₃N₄'s was at 100 K.", "at_300_k_w_per_m_k": 0.826, "along_x_y_and_z_at_300_k_w_per_m_k": [0.79, 0.882, 0.807], "by_temperature_w_per_m_k": {"100 K": 0.46, "150 K": 0.609, "200 K": 0.709, "250 K": 0.778, "300 K": 0.826, "400 K": 0.884, "500 K": 0.916, "600 K": 0.935}}, "dielectric_response": {"method": "Perturbation theory in r²SCAN+rVV10 by our DFT code, on a shifted 2×2×2 mesh, with the ions' part from the harmonic modes at Γ. One soft mode can dominate that part in a cell.", "known_error": "These weren't themselves checked against measurements. In 356 oxide cells both constants were a median 2% above those of a method in VASP, whose static constant erred by about 25% against measured oxides. That one was 1.6 to 1.8 times too high for five of nine films with much La or Zr, and only 0.4 to 0.6 of the four highest measured constants, those of Nb₂O₅, SrTa₂O₆, LaLuO₃ and a bismuth borate.", "electronic_dielectric_constant": 4.22, "static_dielectric_constant": 18.2, "mean_born_charges_e": {"Ge": 3.57, "In": 3.38, "O": -2.16, "Zr": 5.05}}, "run_times": ["r²SCAN+rVV10 relaxation, perturbation theory with a field and Allen–Feldman sums in our DFT code (97 atoms): 656 s on 16 vCPUs (AMD EPYC)."]}